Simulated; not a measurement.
{"material": "amorphous SiO₂/largely crystalline HfO₂ with an oxide layer of 50% Lu and 50% Tl", "family": "dipole layers between amorphous silica and largely crystalline hafnia", "design": {"dopant": "Tl", "codopant": "Lu", "share": 50}, "added_cations_1e14_per_cm2": {"Lu": 3.63, "Tl": 3.63}, "method": "Learned potentials made this structure. NEP89 quenched the two films, and PET-MAD relaxed them, and then, with every mass set to 25 u, melted the middle of the stack at 5000 K, held it at 3200 K for 4.5 ps, cooled it to 1400 K in 9 ps and then to 100 K, and relaxed it. r²SCAN at 500 eV (PAW, Γ point, dipole correction) then relaxed it for up to 12 steps, towards 0.12 eV/Å. Atoms tagged 0 stayed where the potentials put them, and those tagged 2 moved as one body. The undoped stacks' and crystalline oxides' values were calculated beforehand in the DFT code, with the same PAW files. A threshold shift is the vacuum step of a blank, which is the same stack with a layer of HfO₂, less this stack's.", "check_against_measurements": "This method missed its check: for six elements, differences between mean shifts were 0.32 V off, where 0.25 was allowed and predicting no change gives 0.44. That supports a large change's direction, and not its size. The other quantities are unchecked. No measured shift was compared for Lu. No measured shift was compared for Tl.", "limits": "There is no silicon channel, gate metal or fixed charge, and the layer was put at the interface by hand. The potentials have no explicit long-range electrostatics. PET-MAD's energies favour large dipoles more than r²SCAN's do, so it probably exaggerates differences between layers. The slab's free faces can set its gap. The melt's height is fixed by an assumed volume for each oxide, which the added thickness mostly repeats.", "note": "This is one small glass. Its step scatters from glass to glass by 0.6 to 1.2 V, depending on the layer, so only the mean of many is a prediction. A state's shares are as the DFT code divides it among the atoms, and another division would give other shares.", "zero_of_the_shifts": "The blank only adds HfO₂ to HfO₂, which should shift nothing, yet its vacuum step lies 0.26 ± 0.05 V from that of the stack with no layer, for an unknown cause. So the zero of these shifts is unsure by about that much, and those from the blank were mostly more negative than the measured ones.", "threshold_shift_of_all_cells_V": {"mean": -0.734, "standard_error": 0.084, "cells": 125, "mean_from_the_stack_with_no_layer": -0.454}, "r2SCAN": {"vacuum_step_hafnia_less_silica_eV": -0.052, "slab_gap_eV": 3.287, "highest_filled_state_shares": {"O": 0.58, "Si": 0.01, "Hf": 0.03, "Tl": 0.35, "Lu": 0.03}, "lowest_empty_state_shares": {"O": 0.54, "Si": 0.41, "Hf": 0.0, "Tl": 0.05, "Lu": 0.0}, "threshold_shift_V": -0.975, "largest_force_left_eV_per_angstrom": 0.116, "dopants": {"Lu": {"effective_coordination_number": 5.07, "oxygen_bond_angstrom": 2.198, "share_of_its_oxygens_on_Si": 0.33, "share_of_its_oxygens_on_Hf": 0.71}, "Tl": {"effective_coordination_number": 3.88, "oxygen_bond_angstrom": 2.685, "share_of_its_oxygens_on_Si": 0.69, "share_of_its_oxygens_on_Hf": 0.5}}, "Si_O_Si_bridges": 41, "oxygens_on_one_Si": 13, "O_O_bonds": 0}, "structure_from_the_learned_potentials": {"cell_angstrom": [10.5, 10.5, 29.0], "elements": "O Si O Si O O O O O O Si O Si O O O O Si O Si O O O Si O O Si O O O O Si Si Si O O Si O Si O O O O O O O Si Si Si O Si O Si Si O Si O O O O Si O Si Si O O O O O O Si O O Hf O O O O O O O Hf O O Hf O O Hf Hf Hf Hf O O O O O Hf O O O O O Hf O Hf Hf Hf O Hf O Hf Hf O O O Hf O Hf Hf O O O O Hf O O O O O O Hf O O Hf O O Hf O O Hf Hf O O O Tl O O O Tl Tl Lu Lu O O O Lu Lu Tl O O", "tags": "1000110001011011010110111001100111110001110011100010011110000100000001001121121222111222111222112121122121211221121121122122122221122211211222111111111111111111", "positions_angstrom": [[1.042, 3.617, 10.076], [8.499, 0.38, 6.481], [6.005, 5.307, 8.073], [9.253, 5.872, 7.016], [8.276, 2.576, 12.047], [6.987, 3.581, 9.898], [2.183, 1.842, 8.262], [8.112, 10.235, 7.924], [0.698, 2.908, 6.342], [6.371, 10.102, 10.099], [9.8, 2.844, 7.189], [8.072, 7.304, 10.787], [1.008, 2.152, 9.384], [5.594, 0.103, 7.455], [1.759, 5.993, 10.929], [0.565, 6.158, 14.939], [1.512, 9.627, 7.93], [7.889, 6.581, 12.262], [10.091, 1.973, 8.525], [9.384, 6.905, 9.885], [4.442, 3.894, 9.946], [7.318, 10.379, 5.469], [0.491, 9.318, 15.427], [4.283, 2.898, 11.242], [4.303, 7.719, 13.605], [7.854, 5.862, 6.184], [1.434, 7.113, 6.167], [2.891, 2.98, 12.11], [2.666, 8.278, 9.915], [1.994, 0.681, 5.901], [9.397, 4.352, 7.555], [0.162, 0.185, 16.245], [2.522, 1.334, 11.734], [0.633, 4.831, 11.078], [6.826, 7.418, 13.149], [3.998, 1.308, 10.896], [5.011, 2.874, 6.266], [5.503, 6.865, 5.966], [4.252, 7.87, 5.974], [9.567, 5.422, 17.615], [9.766, 5.411, 10.382], [1.288, 1.172, 10.641], [9.069, 6.907, 8.28], [4.816, 9.271, 5.258], [0.093, 7.918, 10.223], [1.664, 8.201, 12.409], [7.195, 3.557, 11.536], [2.5, 8.381, 8.322], [2.096, 2.129, 6.657], [8.59, 2.023, 6.459], [1.529, 7.618, 10.976], [5.71, 4.23, 5.685], [5.738, 3.947, 8.95], [5.608, 7.037, 14.24], [7.292, 5.104, 12.017], [10.067, 5.415, 13.864], [0.336, 4.553, 12.668], [1.685, 7.072, 7.786], [0.053, 6.23, 6.048], [9.991, 10.393, 6.175], [1.025, 9.971, 6.4], [5.629, 3.136, 12.175], [6.66, 10.376, 8.637], [6.28, 5.552, 6.472], [3.852, 8.416, 7.441], [5.303, 1.534, 5.384], [3.381, 3.003, 6.232], [5.571, 2.79, 7.811], [1.128, 8.597, 5.572], [2.272, 0.394, 12.943], [5.718, 0.02, 5.832], [2.946, 6.941, 5.481], [6.573, 5.517, 17.989], [8.136, 9.07, 18.12], [6.531, 9.252, 21.922], [4.866, 0.011, 20.161], [1.274, 10.347, 20.091], [6.528, 4.005, 21.924], [10.083, 10.308, 17.773], [8.281, 3.679, 23.734], [8.281, 8.931, 23.735], [4.779, 5.12, 22.217], [1.094, 7.054, 18.327], [0.864, 2.595, 19.663], [3.166, 9.94, 19.391], [10.03, 9.253, 21.919], [1.287, 1.237, 23.682], [8.279, 10.368, 22.209], [9.966, 6.115, 19.425], [2.91, 6.152, 19.337], [7.843, 1.805, 16.504], [10.033, 1.279, 21.728], [4.781, 1.237, 23.681], [3.027, 4.006, 21.924], [5.787, 5.452, 14.559], [9.528, 1.156, 15.615], [4.781, 10.367, 22.21], [3.572, 8.022, 19.114], [1.278, 3.677, 23.742], [8.982, 4.642, 14.766], [8.351, 10.428, 20.004], [6.53, 6.53, 21.732], [3.029, 7.783, 23.314], [8.235, 5.236, 20.138], [3.029, 2.53, 23.309], [2.782, 2.702, 19.854], [10.03, 2.533, 23.31], [3.999, 6.054, 17.504], [0.586, 7.493, 16.411], [1.275, 8.93, 23.736], [1.28, 5.118, 22.216], [10.054, 1.094, 19.506], [4.829, 5.557, 20.055], [3.032, 1.283, 21.722], [5.938, 7.696, 15.707], [5.017, 4.213, 17.806], [4.776, 3.677, 23.738], [6.71, 6.567, 19.64], [4.437, 7.964, 17.062], [10.033, 4.002, 21.923], [8.273, 1.24, 23.679], [1.231, 5.3, 20.171], [1.286, 6.49, 23.686], [1.279, 10.369, 22.209], [8.982, 7.889, 16.711], [3.034, 6.533, 21.73], [3.028, 9.258, 21.927], [10.029, 6.529, 21.732], [8.282, 6.489, 23.687], [8.619, 2.153, 18.513], [3.505, 1.054, 16.45], [6.528, 1.28, 21.723], [4.781, 8.927, 23.735], [6.531, 7.781, 23.314], [2.995, 4.174, 18.593], [6.781, 1.575, 14.836], [10.03, 7.785, 23.311], [7.041, 0.277, 17.521], [4.276, 2.954, 16.223], [6.528, 2.532, 23.307], [8.282, 5.119, 22.214], [4.78, 6.486, 23.691], [2.62, 7.973, 16.08], [6.312, 8.185, 18.408], [0.733, 3.748, 16.74], [5.177, 2.843, 19.22], [6.826, 3.608, 16.492], [8.614, 7.667, 19.49], [9.361, 0.611, 12.746], [5.909, 10.396, 13.294], [7.906, 5.725, 16.314], [2.598, 9.05, 14.082], [4.038, 0.02, 14.922], [9.301, 6.614, 13.031], [2.991, 1.322, 18.534], [5.697, 3.342, 14.636], [6.582, 1.274, 19.516], [5.139, 7.881, 10.915], [1.544, 1.019, 16.273], [4.026, 9.909, 17.52]]}, "structure_after_r2SCAN": {"cell_angstrom": [10.5, 10.5, 29.0], "elements": "O Si O Si O O O O O O Si O Si O O O O Si O Si O O O Si O O Si O O O O Si Si Si O O Si O Si O O O O O O O Si Si Si O Si O Si Si O Si O O O O Si O Si Si O O O O O O Si O O Hf O O O O O O O Hf O O Hf O O Hf Hf Hf Hf O O O O O Hf O O O O O Hf O Hf Hf Hf O Hf O Hf Hf O O O Hf O Hf Hf O O O O Hf O O O O O O Hf O O Hf O O Hf O O Hf Hf O O O Tl O O O Tl Tl Lu Lu O O O Lu Lu Tl O O", "tags": "1000110001011011010110111001100111110001110011100010011110000100000001001121121222111222111222112121122121211221121121122122122221122211211222111111111111111111", "positions_angstrom": [[1.168, 3.64, 9.964], [8.499, 0.38, 6.481], [6.005, 5.307, 8.073], [9.253, 5.872, 7.016], [8.403, 2.449, 11.847], [7.033, 3.564, 9.815], [2.183, 1.842, 8.262], [8.112, 10.235, 7.924], [0.698, 2.908, 6.342], [6.364, 10.063, 10.089], [9.8, 2.844, 7.189], [8.147, 7.236, 10.744], [1.019, 2.15, 9.371], [5.594, 0.103, 7.455], [1.867, 6.01, 10.836], [0.788, 6.098, 14.78], [1.512, 9.627, 7.93], [8.022, 6.475, 12.196], [10.091, 1.973, 8.525], [9.464, 6.892, 9.856], [4.47, 3.892, 9.965], [7.318, 10.379, 5.469], [0.736, 9.248, 15.259], [4.352, 2.846, 11.229], [4.439, 7.626, 13.438], [7.854, 5.862, 6.184], [1.434, 7.113, 6.167], [2.984, 2.952, 12.12], [2.72, 8.308, 9.903], [1.994, 0.681, 5.901], [9.397, 4.352, 7.555], [0.44, 0.127, 16.065], [2.557, 1.333, 11.716], [0.762, 4.833, 10.974], [6.965, 7.335, 13.043], [4.01, 1.279, 10.84], [5.011, 2.874, 6.266], [5.503, 6.865, 5.966], [4.252, 7.87, 5.974], [9.951, 5.437, 17.413], [9.885, 5.396, 10.299], [1.29, 1.206, 10.65], [9.069, 6.907, 8.28], [4.816, 9.271, 5.258], [0.16, 7.918, 10.195], [1.733, 8.178, 12.386], [7.314, 3.461, 11.431], [2.5, 8.381, 8.322], [2.096, 2.129, 6.657], [8.59, 2.023, 6.459], [1.598, 7.624, 10.946], [5.71, 4.23, 5.685], [5.738, 3.947, 8.95], [5.744, 6.972, 14.114], [7.439, 4.988, 11.975], [10.269, 5.342, 13.748], [0.504, 4.485, 12.543], [1.685, 7.072, 7.786], [0.053, 6.23, 6.048], [9.991, 10.393, 6.175], [1.025, 9.971, 6.4], [5.752, 3.039, 12.087], [6.66, 10.376, 8.637], [6.28, 5.552, 6.472], [3.852, 8.416, 7.441], [5.303, 1.534, 5.384], [3.381, 3.003, 6.232], [5.571, 2.79, 7.811], [1.128, 8.597, 5.572], [2.275, 0.386, 12.91], [5.718, 0.02, 5.832], [2.946, 6.941, 5.481], [6.886, 5.488, 17.81], [8.408, 9.033, 17.935], [6.855, 9.2, 21.72], [5.198, -0.046, 19.957], [1.583, 10.303, 19.887], [6.852, 3.953, 21.721], [10.373, 10.246, 17.584], [8.605, 3.627, 23.532], [8.604, 8.878, 23.533], [5.102, 5.067, 22.015], [1.381, 7.082, 18.193], [1.172, 2.541, 19.458], [3.48, 9.918, 19.201], [10.353, 9.201, 21.717], [1.611, 1.184, 23.48], [8.603, 10.316, 22.007], [10.298, 6.105, 19.265], [3.228, 6.115, 19.173], [8.159, 1.776, 16.333], [10.356, 1.226, 21.526], [5.105, 1.184, 23.479], [3.351, 3.954, 21.722], [5.9, 5.4, 14.451], [9.832, 1.117, 15.424], [5.105, 10.314, 22.008], [3.868, 7.991, 18.936], [1.602, 3.624, 23.54], [9.21, 4.526, 14.636], [8.658, 10.381, 19.808], [6.854, 6.477, 21.53], [3.353, 7.73, 23.112], [8.564, 5.206, 19.933], [3.353, 2.478, 23.107], [3.078, 2.671, 19.681], [10.354, 2.48, 23.108], [4.298, 6.01, 17.334], [0.834, 7.427, 16.275], [1.599, 8.878, 23.534], [1.604, 5.065, 22.014], [10.366, 1.04, 19.313], [5.15, 5.51, 19.854], [3.356, 1.231, 21.52], [6.125, 7.718, 15.514], [5.322, 4.181, 17.637], [5.099, 3.625, 23.536], [7.033, 6.534, 19.454], [4.692, 7.927, 16.915], [10.357, 3.95, 21.721], [8.597, 1.188, 23.477], [1.548, 5.244, 19.971], [1.61, 6.437, 23.484], [1.602, 10.317, 22.006], [9.222, 7.846, 16.522], [3.358, 6.48, 21.527], [3.352, 9.205, 21.725], [10.353, 6.476, 21.53], [8.606, 6.436, 23.485], [8.942, 2.104, 18.316], [3.787, 1.021, 16.273], [6.852, 1.227, 21.521], [5.105, 8.874, 23.533], [6.855, 7.728, 23.112], [3.304, 4.135, 18.418], [7.09, 1.525, 14.673], [10.354, 7.733, 23.109], [7.328, 0.25, 17.325], [4.553, 2.91, 16.066], [6.852, 2.479, 23.105], [8.606, 5.066, 22.012], [5.104, 6.434, 23.489], [2.86, 7.924, 15.945], [6.602, 8.141, 18.222], [1.134, 3.729, 16.546], [5.5, 2.807, 19.035], [7.12, 3.56, 16.338], [8.918, 7.637, 19.296], [9.578, 0.518, 12.662], [6.242, 10.294, 13.217], [8.24, 5.688, 16.192], [2.791, 9.037, 13.987], [4.28, 0.034, 14.693], [9.449, 6.521, 12.937], [3.325, 1.303, 18.354], [5.968, 3.288, 14.502], [6.884, 1.236, 19.322], [5.217, 7.756, 10.869], [1.831, 0.941, 16.117], [4.317, 9.88, 17.32]]}, "run_times": ["melt and quench of 2 cells with the learned potential PET-MAD, 64 runs (160 atoms): 1,968 to 5,215 s each on 4 vCPUs (AMD EPYC, Intel Xeon).", "r²SCAN relaxation, 125 runs (160 atoms): 128 to 1,288 s each on 16 vCPUs (AMD EPYC, Intel Xeon).", "HSE06 single point, 4 runs (160 atoms): 514 to 918 s each on 16 vCPUs (AMD EPYC, Intel Xeon)."]}